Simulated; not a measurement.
{"formula": "Ag3ZrF7", "space_group": "Cm", "property": "Pockels effect", "method": {"name": "r²SCAN perturbation theory for χ⁽²⁾, the Raman tensors, the Born charges and the vibrations at Γ, in a clamped cell at 0 K and at low optical frequency", "program": "The DFT code, with our own scripts for combining those by Veithen, Gonze and Ghosez's formula", "known_error": "The error of these figures isn't known, since our tests against measurement counted no such run."}, "notes": ["The remaining notes are on the crystal's structure and ground state.", "r²SCAN puts Cu's and Ag's filled d levels too high, so such a compound's gap is typically 1 to 2 eV too narrow, and can close."], "caution": "Some of these results are doubtful; see the notes after them.", "structure": {"cell": {"a": 7.73, "b": 7.612, "c": 6.272, "beta": 119.99}, "sites": [["Ag", "2a", 0, 0, 0], ["Ag", "4b", 0.0103, 0.214, 0.6062], ["Zr", "2a", 0.5563, 0, 0.1073], ["F", "2a", 0.3392, 0, 0.2043], ["F", "2a", 0.6304, 0, 0.8292], ["F", "2a", 0.8697, 0, 0.2804], ["F", "4b", 0.1453, 0.2884, 0.338], ["F", "4b", 0.3651, 0.1892, 0.8626]], "relaxed_in": "r²SCAN", "starting_structure": "a calculated one from the Alexandria database"}, "values": {"largest_r_pm_per_V": null, "largest_n3r_pm_per_V": null, "largest_n3r_over_the_permittivity_along_the_field_pm_per_V": null}, "ground_state": {"method": "r²SCAN", "program": "dft", "energy_above_hull_meV_per_atom": 15, "magnetic_order": "none"}, "notes_on_the_results": {"notes": ["This run failed a check, so its figures are only in these notes, as calculated, and aren't given as values. A polar vibration, at 20 cm⁻¹, is too near zero to tell whether the crystal would distort, since for such a vibration a real frequency under 23 cm⁻¹ can't be told from an imaginary one. That vibration's kinetic energy is 50% F and 45% Ag. The polar vibrations' springs are so weak, above all that of the one at 20 cm⁻¹, that an error of 0.06 eV/Å² in the force constants could change the result by more than a quarter.", "The electrons' response keeps r²SCAN's own gap, which is about 2.1 eV on its k-mesh, though a mesh can miss the band edges. The cell is clamped, as above its acoustic resonances, so the part that a piezoelectric strain adds is left out.", "r in pm/V, with its electrons' and its ions' parts in brackets, and x along a, y along b and z normal to both: r₆₂ = +7.75 (+0.01, +7.74), r₄₂ = −6.08 (+0.25, −6.33), r₃₃ = +5.55 (+1.09, +4.46), r₃₁ = −2.58 (−0.48, −2.10), r₂₁ = −1.56 (+0.01, −1.57), r₁₁ = −1.40 (−0.27, −1.13), and the other independent entries are smaller.", "The largest coefficient for any polarisation of the light and direction of the field is 10.1 pm/V, for light polarised at θ = 61° from z and φ = 127° from x, and a field at θ = 80° from z and φ = −99° from x. The clamped permittivity along that field is 37.2.", "Of that coefficient, taken as positive, the electrons give −0.02 pm/V and the ions +10.1. The ions' largest part comes from the vibration at 20 cm⁻¹ (+8.55 pm/V, with its kinetic energy 50% on F and 45% on Ag). With the force constants stiffer by an assumed error of 0.06 eV/Å², the largest r would be about 5.14 pm/V. With them as much softer, it could change far more.", "The electrons' refractive index n at low frequency is 1.699 for light polarised at θ = 61° from z and φ = 0° from x; 1.718 along b; 1.734 along c (x lies along a, and z is normal to a and b). A field E changes the refractive index n by −n³rE/2.", "The product n³r reaches 51.8 pm/V, for about the same light and field as r.", "The ratio of n³r to the clamped permittivity along the field reaches 2.87 pm/V, for light polarised at θ = 3° from z and φ = 180° from x, and a field along c. There n is 1.727, the clamped permittivity is 11.0, and r is 6.11 pm/V, of which the electrons give +1.23 pm/V and the ions +4.88. The ions' largest parts come from the vibrations at 65 cm⁻¹ (+1.91 pm/V, with its kinetic energy 54% on Ag and 40% on F) and 81 cm⁻¹ (+1.16 pm/V, with 56% on Ag and 42% on F).", "The remaining notes are on the crystal's structure and ground state.", "In a separate calculation of its elastic constants at 0 K, a strain lowered the structure's energy, so it came out mechanically unstable. These values are for it undistorted."]}, "run_times": {"this_property": ["r²SCAN DFPT Raman tensors and χ⁽²⁾ with their ground state (11 atoms, 100 k-points, further k-points of its own for the field's response): 3.3 min on 16 vCPUs (Intel Xeon).", "r²SCAN DFPT Γ-point phonons, permittivity and Born charges with their ground state (11 atoms, 100 k-points, further k-points of its own for the field's response): 79 s on 16 vCPUs (Intel Xeon).", "Together these used 74 vCPU-minutes."]}}